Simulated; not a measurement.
{"film": "amorphous Ga₂O₃", "gas": "Ar", "method": "Plane-wave PAW DFT in VASP 6.6.1, at Γ, in fixed periodic cells with one neutral molecule or atom of the gas. The learned potential PET-MAD-S 1.6, with D3, proposed the sites and paths, and chose the optimiser's steps. Any structure here was then relaxed on r²SCAN+rVV10's own forces, with a cutoff of 400 eV and VASP's standard PAW datasets for most non-metals. Those settings also gave the vibrations, and leave multiple bonds such as N₂'s about 1% too long. Energies are single points at those structures, with more accurate datasets and a cutoff of 600 eV, in r²SCAN+rVV10, rev-vdW-DF2, PBE0-D3(BJ) and r²SCAN. The last lacks long-range dispersion, and any of them may prefer another site or path than the first's. Spin is assumed to be absent. Energies have no zero-point or thermal term, unless they say so.", "cells": "The film is modelled by 6 periodic cells, with no surface, which were chosen from 8 for a low energy and a wide gap. First the learned potential PET-MAD-S 1.6 quenched them from the melt at a median of about 50 K/ps, with springs to keep hot anions from pairing. r²SCAN, in an earlier build of our DFT code, then aged each by keeping whichever of over 100 local disturbances lowered it, and r²SCAN+rVV10 relaxed it to zero stress. This case tried 5 of them, with their atoms relaxed again in VASP.", "check_against_measurements": "This case has no verdict of its own. r²SCAN+rVV10's medians, with zero-point energy, were compared with measurements by marks that were set beforehand. Plain, melt-quenched amorphous SiO₂ passes, against silica glass. For He, Ne, H₂, O₂, Ar and N₂ the barriers to diffusion are off by 0.11 eV (14%) on average, and the permeabilities, at 200 to 1,000 °C, by a factor of 5. With Kr too, the permeabilities' activation energies are off by 0.16 eV (19%). Ar's barriers are too high, and O₂'s and N₂'s too low. SiO₂ of ordinary density that was built by bond switching is too open: its permeabilities are about 30 times too high, and their activation energies just miss their mark of 25%. A looser set of four barriers to diffusion, whose real films may differ from these cells, is off by 44%, and misses its mark of 35%. He's in amorphous ZrSiO₄ is within 1%, and water's is too low by under 10% in SiO₂ and by about a quarter in porous SiCOH, but H₂'s in hydrogenated carbon is six times too high. Against membranes that probably have pores or defects, with no mark, the activation energies of He and H₂ in SiC:H are six to eight times too high, and in the most methylated SiCOH, He's is about 20% too high and CO₂'s a third of the measured one. So a deposited film may pass a gas far more easily than these cells do.", "known_errors": "These are of the barrier to permeation in r²SCAN+rVV10, with percentages of the values' mean size. A case's cells scatter by 0.42 eV (37%) on average, as a standard deviation, so a median of five is itself rough. In cells of 22 films, nearly all of light elements, eight k-points or single points in a second code (our DFT code) each moved it by under 0.01 eV (under 1%) on average. Relaxing at the final settings moved it by 0.02 eV (1%), mostly through one cell that fell by a fifth. In the learned potential, eight copies of the cell with one molecule lowered it by 0.04 eV (3%) on average, and by up to 0.12 eV, in the 20 that converged. A harder search from another seed gave the same value, to 0.03 eV, in 24 of 28 cells, a lower one in two, a higher one in one, and no path in one. ", "film_alone": {"atoms_in_a_cell": {"Ga": 42, "O": 63}, "density_g_per_cm3": 5.38, "median_gap_at_Γ_eV": {"r²SCAN+rVV10": 2.44, "rev-vdW-DF2": 1.9, "PBE0-D3(BJ)": 4.38, "r²SCAN": 2.48}}, "definitions": "A cell's path is the lowest that was found on which the gas can go on without end, in any one direction, through the periodic film. A window is a narrow place between two voids, and a top is a maximum of the energy along a path. The barrier to permeation is the highest top's energy minus the free gas's, and is negative where the whole path lies below that. The barrier to diffusion is that top's energy minus the cell's lowest site's, for a gas that has come to equilibrium among the sites. The gas has to stay whole, with no new covalent bond, though it may bind to a metal's ion, and H₂O, NH₃, HF and H₂ to any cation. Nothing here includes pinholes, cracks, grain boundaries, pores wider than a cell or transport after a reaction, any of which can carry far more in a real film. The potential searched the windows, dropping any hop in which the gas reacts, and it alone shows that a path joins up. DFT converged those of its tops that could be the highest, and their rivals, and then relaxed to both sides of the highest. A ring is a loop of the film's bonds at that top. The gas is followed in straight lines from the top to the minima on both sides, and may cross the smallest ring well before or after the top, which counts only if that ring is still whole. A larger ring is also named if one was found around the gas at the top. A top's lowest vibration is taken for the one along the path, and is left out. The gas's vibrations are harmonic, with the film held. One whose force constant is negative or under 0.05 eV/Å² is listed as soft, and is raised to that wherever it's used. The film's strain energy is that of its atoms as they stand, with the gas taken away, minus the relaxed film's. Two of the film's atoms count as bonded up to 0.33 Å beyond their covalent radii's sum, but not a metal to a metal, Si or Ge, nor two cations that only share an edge. A bond is listed as broken or made only if their distance also changes by more than 0.5 Å.", "cells_with_a_value": 5, "doubts": ["Some of these results are doubtful; see the notes after them."], "median_barrier_to_permeation_eV": {"r²SCAN+rVV10": 4.06, "rev-vdW-DF2": 4.16, "PBE0-D3(BJ)": 4.23, "r²SCAN": 4.39}, "methods_with_dispersion_agree_on_that": {"on_the_sign": true, "spread_eV": 0.17, "as_a_percent_of_r²SCAN+rVV10's": 4}, "median_barrier_to_diffusion_eV": {"r²SCAN+rVV10": 3.27, "rev-vdW-DF2": 3.34, "PBE0-D3(BJ)": 3.35, "r²SCAN": 3.28}, "r²SCAN+rVV10's_medians_with_the_gas's_zero-point_energy_eV": {"permeation": 4.09, "diffusion": 3.27}, "rough_permeability": {"about": "By transition-state theory at each cell's highest top alone: (kT/h) × (q_top/q_gas) × exp(−E/kT) × L²/(3V) ÷ RT. E is the barrier to permeation with no zero-point energy, L the path's repeat and V the cell's volume. q_top is the partition function of the gas's vibrations there, less the lowest, and q_gas the free ideal gas's in a unit volume, both from the bottoms of their wells. Every method takes r²SCAN+rVV10's vibrations. For a dilute gas, the flux through a film is this times the difference in pressure, divided by the thickness. It leaves out other paths and tops, tunnelling, the film's own motion and any change in the film on heating. It's therefore uncertain by a power of ten at best, and by many where the barrier is high, the film is cold or the cells differ.", "median_log10_of_mol_per_m_s_Pa": {"25 °C": {"r²SCAN+rVV10": -83.4, "rev-vdW-DF2": -85.1, "PBE0-D3(BJ)": -86.3, "r²SCAN": -89.0}, "200 °C": {"r²SCAN+rVV10": -57.9, "rev-vdW-DF2": -58.9, "PBE0-D3(BJ)": -59.7, "r²SCAN": -61.4}, "400 °C": {"r²SCAN+rVV10": -44.9, "rev-vdW-DF2": -45.7, "PBE0-D3(BJ)": -46.2, "r²SCAN": -47.4}}, "r²SCAN+rVV10's_in_each_cell": {"25 °C": [-94.4, -82.3, -83.4, -99.9, -82.3], "200 °C": [-64.9, -57.2, -57.9, -68.2, -57.2], "400 °C": [-49.9, -44.4, -44.9, -52.1, -44.5]}}, "by_cell": {"cell 1": {"search": "The potential tried 73 windows and relaxed 176 hops among 65 sites, in 73,360 force calls. The path repeats after 10.5 Å. DFT was run at 3 of its 8 tops, and at 4 of rival paths.", "highest_top": {"energy_above_the_free_gas_eV": {"r²SCAN+rVV10": 4.7, "rev-vdW-DF2": 4.95, "PBE0-D3(BJ)": 4.71, "r²SCAN": 5.02}, "r²SCAN+rVV10": {"it_is": "the highest of a few structures that were relaxed across the path, as no saddle converged near the proposed one", "zero-point_energy_above_the_free_gas's_eV": 0.04, "gas's_wavenumbers_per_cm": [260, 350], "nearest_contacts_Å": "Ar···O 2.36, Ar···O 2.43, Ar···O 2.59, Ar···O 2.63, Ar···Ga 2.63, Ar···Ga 2.64", "gas's_Bader_charge": -0.04, "from_its_centre_to_the_untouched_film's_nearest_atom_Å": 1.67, "film's_largest_move_Å": "Ga 1.23", "film's_strain_energy_eV": 2.37, "part_of_that_which_stays_once_the_film_is_relaxed_without_the_gas_eV": 0.82, "film's_bonds_changed": {"broken": {"Ga–O": 5}, "made": {"Ga–O": 2}}, "film's_atoms_within_4_Å_of_that_centre": "O 0.89 -1.04 1.92; O -1.86 -0.81 -1.33; O 0.57 1.43 -2.08; O 0.88 2.12 1.28; Ga -1.37 1.15 -1.93; Ga -2.35 -1.14 0.39; Ga 1.95 0.64 1.73; Ga 2.05 0.50 -1.66; O -1.62 2.22 -0.34; O 2.81 0.32 0.06; Ga 0.60 -2.62 0.89; O -1.34 -2.50 1.06; O 2.38 -1.34 -1.95; O -3.16 0.30 1.24; Ga -0.74 3.18 1.10; O 0.54 -3.49 -0.77; O 2.59 -2.69 0.67; Ga 3.59 -1.37 -0.02; Ga -1.85 -2.22 -2.54; Ga -3.34 2.12 0.50"}}, "barrier_to_diffusion_eV": {"r²SCAN+rVV10": 4.5, "rev-vdW-DF2": 4.57, "PBE0-D3(BJ)": 4.4, "r²SCAN": 4.5}, "the_step_across_that_top_in_r²SCAN+rVV10": {"gas's_move_Å": 3.9, "film's_largest_move_Å": 0.7, "smallest_ring_found_that_the_gas_passes_through": "Ga₅O₅", "top_above_the_minima_on_its_two_sides,_at_the_relaxations'_settings_eV": [2.45, 0.2]}}, "cell 2": {"search": "The potential tried 70 windows and relaxed 142 hops among 61 sites, in 61,484 force calls. The path repeats after 10.8 Å. DFT was run at 11 of its 33 tops, and at 3 of rival paths.", "highest_top": {"energy_above_the_free_gas_eV": {"r²SCAN+rVV10": 3.99, "rev-vdW-DF2": 4.11, "PBE0-D3(BJ)": 4.18, "r²SCAN": 4.33}, "r²SCAN+rVV10": {"it_is": "a converged saddle", "zero-point_energy_above_the_free_gas's_eV": 0.03, "gas's_wavenumbers_per_cm": [230, 300], "nearest_contacts_Å": "Ar···Ga 2.48, Ar···O 2.52, Ar···O 2.58, Ar···O 2.61, Ar···Ga 2.63, Ar···O 2.63", "gas's_Bader_charge": -0.04, "from_its_centre_to_the_untouched_film's_nearest_atom_Å": 2.05, "film's_largest_move_Å": "Ga 1.09", "film's_strain_energy_eV": 1.93, "part_of_that_which_stays_once_the_film_is_relaxed_without_the_gas_eV": 0.04, "film's_bonds_changed": {"broken": {"Ga–O": 4}, "made": {"Ga–O": 3}}, "film's_atoms_within_4_Å_of_that_centre": "Ga -1.99 1.22 0.83; O 0.65 -2.05 -1.32; O 1.43 1.62 -1.41; O 1.24 -1.24 1.93; Ga -0.91 -1.31 -2.08; O -0.47 1.58 2.05; Ga 1.71 -1.99 0.23; O -2.69 -0.35 0.36; O -1.65 2.12 -0.76; O -0.85 0.38 -2.78; Ga 0.85 0.39 2.82; Ga 0.03 2.79 -1.09; O 3.02 -0.64 0.05; Ga 2.96 1.14 -0.43; O -1.44 -1.99 2.53; O -2.36 -2.30 -1.60; Ga -2.47 1.31 -2.45; O 0.68 3.84 0.33; Ga -3.39 -1.99 0.12; Ga -0.30 3.45 1.89; Ga 0.25 -2.22 3.29"}}, "barrier_to_diffusion_eV": {"r²SCAN+rVV10": 3.27, "rev-vdW-DF2": 3.17, "PBE0-D3(BJ)": 3.35, "r²SCAN": 3.28}, "the_step_across_that_top_in_r²SCAN+rVV10": {"gas's_move_Å": 1.0, "film's_largest_move_Å": 1.3, "top_above_the_minima_on_its_two_sides,_at_the_relaxations'_settings_eV": [0.61, 0.38]}}, "cell 3": {"search": "The potential tried 71 windows and relaxed 142 hops among 68 sites, in 59,651 force calls. The path repeats after 10.8 Å. DFT was run at 2 of its 21 tops, and at 4 of rival paths.", "highest_top": {"energy_above_the_free_gas_eV": {"r²SCAN+rVV10": 4.06, "rev-vdW-DF2": 4.16, "PBE0-D3(BJ)": 4.23, "r²SCAN": 4.39}, "r²SCAN+rVV10": {"it_is": "a converged saddle", "zero-point_energy_above_the_free_gas's_eV": 0.03, "gas's_wavenumbers_per_cm": [250, 290], "nearest_contacts_Å": "Ar···O 2.57, Ar···O 2.57, Ar···O 2.58, Ar···O 2.60, Ar···Ga 2.66, Ar···Ga 2.68", "gas's_Bader_charge": -0.02, "from_its_centre_to_the_untouched_film's_nearest_atom_Å": 1.12, "film's_largest_move_Å": "O 1.76", "film's_strain_energy_eV": 2.71, "film's_bonds_changed": {"broken": {"Ga–O": 3}, "made": {"Ga–O": 2}}, "film's_atoms_within_4_Å_of_that_centre": "O 0.05 1.74 -1.89; O 1.67 -1.73 0.91; O -2.11 1.40 0.53; O -1.64 -1.17 1.65; Ga 1.75 0.91 -1.80; Ga -0.16 -2.41 1.16; Ga 2.38 -0.02 1.39; Ga -1.34 2.46 -0.84; O 1.57 -0.85 -2.37; O 2.95 0.50 -0.38; O -1.09 -2.83 -0.46; Ga -3.13 -0.17 1.03; O 2.16 2.01 1.64; O 1.47 0.02 3.12; O -2.61 0.40 -2.32; O -0.69 3.51 0.58; Ga -1.90 2.68 1.84; Ga -1.33 1.36 -3.45; Ga 0.30 -1.29 -3.73; O -0.01 -2.52 3.10"}}, "barrier_to_diffusion_eV": {"r²SCAN+rVV10": 2.62, "rev-vdW-DF2": 2.57, "PBE0-D3(BJ)": 2.59, "r²SCAN": 2.62}, "the_step_across_that_top_in_r²SCAN+rVV10": {"gas's_move_Å": 3.7, "film's_largest_move_Å": 1.0, "smallest_ring_found_that_the_gas_passes_through": "Ga₅O₅", "top_above_the_minima_on_its_two_sides,_at_the_relaxations'_settings_eV": [2.6, 1.15]}}, "cell 4": {"search": "The potential tried 70 windows and relaxed 155 hops among 72 sites, in 65,228 force calls. The path repeats after 15.1 Å. DFT was run at 3 of its 20 tops, and at 6 of rival paths. It found a dip beside the highest, and so searched on beyond that.", "highest_top": {"energy_above_the_free_gas_eV": {"r²SCAN+rVV10": 5.06, "rev-vdW-DF2": 5.37, "PBE0-D3(BJ)": 5.01, "r²SCAN": 5.37}, "r²SCAN+rVV10": {"it_is": "the highest of a few structures that were relaxed across the path, as no saddle converged near the proposed one", "zero-point_energy_above_the_free_gas's_eV": 0.03, "gas's_wavenumbers_per_cm": [250, 270], "nearest_contacts_Å": "Ar···O 2.50, Ar···O 2.54, Ar···O 2.56, Ar···O 2.59, Ar···O 2.68, Ar···Ga 2.69", "gas's_Bader_charge": -0.03, "from_its_centre_to_the_untouched_film's_nearest_atom_Å": 1.81, "film's_largest_move_Å": "O 0.95", "film's_strain_energy_eV": 3.35, "part_of_that_which_stays_once_the_film_is_relaxed_without_the_gas_eV": 0.3, "film's_bonds_changed": {"broken": {"Ga–O": 5}, "made": {"Ga–O": 4}}, "film's_atoms_within_4_Å_of_that_centre": "O 0.87 -1.74 1.57; O -0.81 -1.44 -1.92; O 0.12 2.52 0.41; O -2.56 0.35 0.27; O 2.23 0.76 1.27; Ga 1.99 -1.81 0.07; Ga -0.35 0.14 -2.69; Ga -1.69 2.09 0.55; O -0.21 1.96 -2.39; O 2.79 -0.72 -1.19; Ga 2.01 -0.61 2.61; Ga 3.25 0.92 -0.38; Ga 1.61 2.47 1.78; Ga -3.10 -1.11 1.21; Ga -0.48 -2.76 2.25; Ga -2.66 -1.67 -1.76; O 1.50 -3.18 -1.06; Ga 0.31 3.44 -1.25; O -1.75 2.26 2.42; O 2.55 2.42 -1.32; Ga 0.14 -3.03 -2.35; O -2.16 -2.06 2.44; O -2.91 -2.57 -0.19"}}, "barrier_to_diffusion_eV": {"r²SCAN+rVV10": 4.1, "rev-vdW-DF2": 4.22, "PBE0-D3(BJ)": 3.92, "r²SCAN": 4.07}}, "cell 5": {"search": "The potential tried 72 windows and relaxed 76 hops among 41 sites, in 31,471 force calls. The path repeats after 10.9 Å. DFT was run at 2 of its 8 tops, and at 0 of rival paths.", "highest_top": {"energy_above_the_free_gas_eV": {"r²SCAN+rVV10": 3.99, "rev-vdW-DF2": 4.11, "PBE0-D3(BJ)": 4.13, "r²SCAN": 4.33}, "r²SCAN+rVV10": {"it_is": "a converged saddle", "zero-point_energy_above_the_free_gas's_eV": 0.04, "gas's_wavenumbers_per_cm": [250, 350], "nearest_contacts_Å": "Ar···O 2.38, Ar···Ga 2.45, Ar···O 2.53, Ar···O 2.63, Ar···O 2.66, Ar···O 2.74", "gas's_Bader_charge": -0.03, "from_its_centre_to_the_untouched_film's_nearest_atom_Å": 1.69, "film's_largest_move_Å": "O 1.14", "film's_strain_energy_eV": 2.01, "part_of_that_which_stays_once_the_film_is_relaxed_without_the_gas_eV": 0.58, "film's_bonds_changed": {"broken": {"Ga–O": 2}, "made": {"Ga–O": 1}}, "film's_atoms_within_4_Å_of_that_centre": "O -0.29 -0.54 2.30; Ga -0.41 0.28 -2.40; O 1.03 -0.92 -2.12; O -0.90 2.23 1.06; O -2.01 0.84 -1.54; O 0.18 1.98 -1.88; Ga 1.52 -0.99 2.07; O 2.07 -1.82 0.56; Ga 1.22 -2.37 -0.92; Ga -1.29 2.49 -0.76; Ga -1.47 1.06 2.52; O 2.12 0.75 2.27; O -1.96 -1.97 -1.96; O -0.30 -3.49 -0.75; Ga -3.23 -0.61 -1.47; Ga -2.13 -3.05 -0.27; Ga -1.66 -1.70 2.96; O -1.68 -3.12 1.62; O 3.66 1.43 -0.06"}}, "barrier_to_diffusion_eV": {"r²SCAN+rVV10": 3.22, "rev-vdW-DF2": 3.34, "PBE0-D3(BJ)": 3.02, "r²SCAN": 3.17}, "the_step_across_that_top_in_r²SCAN+rVV10": {"gas's_move_Å": 3.5, "film's_largest_move_Å": 0.9, "smallest_ring_found_that_the_gas_passes_through": "Ga₅O₅", "top_above_the_minima_on_its_two_sides,_at_the_relaxations'_settings_eV": [2.54, 0.52]}}}, "notes_on_the_results": {"doubts": ["The search in cell 1 stopped at its limit, so a lower path is more likely to have been missed there.", "In cell 2, r²SCAN+rVV10 confirmed no saddle at 1 of the path's tops, and slid well aside and below the proposal there, so the value may be too low.", "The search in cell 2 stopped at its limit, so a lower path is more likely to have been missed there.", "The search in cell 3 stopped at its limit, so a lower path is more likely to have been missed there.", "The relaxations from the two sides of cell 4's highest top ended in about the same place, so DFT hasn't shown what it joins.", "The search in cell 4 stopped at its limit, so a lower path is more likely to have been missed there."]}, "run_times": ["r²SCAN+rVV10 relaxation and vibrations of the free gas, in VASP (1 atoms): 98 s on 16 vCPUs (Intel Xeon).", "single points in r²SCAN+rVV10, then rev-vdW-DF2, then r²SCAN, then PBE0-D3(BJ), in VASP, 16 runs (1 to 106 atoms): 177 to 5,034 s each on 16 vCPUs (AMD EPYC, Intel Xeon).", "r²SCAN+rVV10 relaxation of the film alone, in VASP, 14 runs (105 atoms): 362 to 2,473 s each on 16 vCPUs (AMD EPYC, Intel Xeon).", "the search for sites and paths with the learned potential PET-MAD-S 1.6, 5 runs (106 atoms): 4,083 to 10,984 s each on 16 vCPUs (AMD EPYC, Intel Xeon).", "r²SCAN+rVV10 relaxation of the gas at a site, in VASP, 12 runs (106 atoms): 272 to 739 s each on 16 vCPUs (AMD EPYC, Intel Xeon).", "r²SCAN+rVV10 search for the saddle at a top, in VASP, 39 runs (106 atoms): 632 to 7,702 s each on 16 vCPUs (AMD EPYC, Intel Xeon).", "r²SCAN+rVV10 relaxations from both sides of the highest top, in VASP, 6 runs (106 atoms): 2,264 to 5,245 s each on 16 vCPUs (AMD EPYC, Intel Xeon).", "single points in r²SCAN+rVV10, in VASP, 10 runs (105 atoms): 559 to 1,862 s each on 16 vCPUs (AMD EPYC, Intel Xeon).", "r²SCAN+rVV10 vibrations of the gas in the held film, in VASP, 10 runs (106 atoms): 752 to 1,833 s each on 16 vCPUs (AMD EPYC, Intel Xeon)."]}